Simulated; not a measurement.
{"formula": "Li5MnH8", "space_group": "Cmmm", "property": "refractive index and optical absorption", "method": {"name": "r²SCAN by independent particles, moved to HSE06's gap, without excitons, local fields, phonons or spin–orbit coupling", "program": "dft", "known_error": "We have no test on magnets, and in our tests on 54 other crystals with direct gaps over 1.2 eV, it missed the refractive index measured below the gap by 3% on average."}, "notes": ["The onsets share the error of HSE06's gap. In our tests on 44 magnetic insulators of 3d metals, HSE06 missed the measured gap, mostly an edge of absorption, by 0.7 eV on average, and was usually too wide.", "The remaining notes are on the crystal's structure and ground state.", "r²SCAN can choose the wrong magnetic order, or give one to a crystal that really has none."], "caution": "Some of these results are doubtful; see the notes after them.", "structure": {"cell": {"a": 5.524, "b": 7.844, "c": 5.69}, "sites": [["Li", "2a", 0, 0, 0], ["Li", "8m", 0.25, 0.25, 0.2417], ["Mn", "2d", 0, 0, 0.5], ["H", "4i", 0, 0.2503, 0], ["H", "4j", 0, 0.2093, 0.5], ["H", "8o", 0.2064, 0, 0.2904]], "relaxed_in": "r²SCAN", "starting_structure": "a calculated one, made by putting other elements into a structure from the Materials Project or the Crystallography Open Database and relaxing it with the learned potential PET-OMat"}, "values": {"refractive_index_at_long_wavelengths": 1.77, "electronic_permittivity": 3.14, "refractive_index_at_589_nm": 1.81, "refractive_index_at_589_nm_by_polarisation": {"along a": 1.8, "along b": 1.8, "along c": 1.85}, "birefringence_at_long_wavelengths": 0.045, "birefringence_at_589_nm": 0.05, "abbe_number": 26, "onset_of_direct_absorption_at_1_per_μm_eV": 3.88, "onset_above_band_gap_eV": 1.04, "onset_of_direct_absorption_at_10_per_μm_eV": 5.48, "direct_absorption_at_589_nm_per_μm": 0, "efficiency_of_an_ideal_solar_cell_0.5_μm_thick_by_direct_absorption_percent": 0.5}, "ground_state": {"method": "r²SCAN", "program": "dft", "energy_above_hull_meV_per_atom": 27, "magnetic_order": "antiferromagnetic"}, "notes_on_the_results": {"notes": ["Every transition is moved up by 1.99 eV, which makes the least direct gap 2.85 eV, as in HSE06. That is also its band gap.", "The transition across r²SCAN's least direct gap is forbidden or nearly so: its Kane energy 2|p|²/m is under 0.01 eV. No transition at that point up to 3.0 eV higher has a mean Kane energy of 1 eV.", "Direct absorption that is under 1 per μm, but can still matter in a thick piece, begins at the least direct gap of 2.85 eV.", "Some polarisation reaches 1 per μm at 3.78 eV, and at 3.96 eV all of them do, a spread of 0.18 eV. By axis, it is first reached at 3.96 eV along a, 3.78 eV along b and 3.87 eV along c. In between, the strongest absorption falls back to 0.95 per μm, at 3.87 eV.", "Up to 10 eV, the mean ε₂, smoothed by 0.1 eV, has peaks of 0.56 at 4.1 eV, 2.6 at 6.3 eV, 5.0 at 7.1 eV and 4.3 at 8.5 eV.", "Sunlight (AM1.5G) offers 2.8 mA/cm² above the band gap of 2.85 eV, of which a film 500 nm thick on a mirror, with no reflection at its front, absorbs 0.2. With only the radiative loss of a perfect absorber with that gap, a film's efficiency would be 0.5%. That is as uncertain as the absorption near the edge.", "The shift exceeds the gap that it corrects, so the strength of the absorption near the edge is uncertain. Where that absorption is strong, the index is uncertain too, even at long wavelengths. In a magnet one shift for all transitions is crude, and those within an ion's own shell, which colour many such crystals, are missing.", "The remaining notes are on the crystal's structure and ground state.", "Without a U, the gap in r²SCAN of a compound with moments on an open d shell can be several times too narrow."]}, "run_times": {"this_property": ["HSE06 single point with band energies (28 atoms, 30 k-points, bands at 4 k-points, spin-polarised): 30 s on 16 vCPUs (Intel Xeon).", "r²SCAN single point with independent-particle optics (28 atoms, 180 k-points, 112 bands, k·p interpolation between the k-points, spin-polarised): 53 s on 16 vCPUs (Intel Xeon).", "r²SCAN single point with independent-particle optics (28 atoms, 180 k-points, 1 k-point for the optics, 44 empty bands, spin-polarised): 14 s on 16 vCPUs (Intel Xeon).", "Together these used 26 vCPU-minutes."]}}